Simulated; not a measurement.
{"formula": "Ti5VGa3", "space_group": "P6_3/mcm", "property": "relaxed structure and formation energy", "method": {"name": "r²SCAN", "program": "dft", "known_error": "On magnetic metals in our tests, it missed measured formation enthalpies by 0.08 eV per atom and volumes by 2% on average. Its competing phases and elements may have used any of our builds. Put on one zero, their energies agreed within 0.13 meV per atom in nine of ten, but about one magnetic run in fifty ended in another state."}, "notes": ["A learned potential took the relaxation's first steps, and DFT finished it. No distortion of lower symmetry was looked for, except any that an order of spins or orbitals brings, so the crystal may be unstable against one.", "The hull is built from a list of measured and predicted phases of these elements, in the same method. Most of those were relaxed by a learned potential and then loosely by DFT, which in a few left the potential's cell as it was.", "In our tests the cohesive energies of 22 transition metals missed by 0.4 eV per atom on average, and a compound carries its elements' errors in proportion.", "The states at the Fermi level are averaged over about 0.1 eV.", "A label such as Ti1 counts that element's sites, in the structure's order.", "The formation energy is relative to ω-Ti (lower in r²SCAN than its usual form), bcc V and α-Ga.", "Our list of phases has no other structure of this formula, so none was compared.", "r²SCAN can give a metal moments that are too large, or that the real one lacks, and can choose the wrong order."], "caution": "Some of these results are doubtful; see the notes after them.", "structure": {"cell": {"a": 7.797, "c": 5.404}, "sites": [["Ti", "4d", "1/3", "2/3", 0], ["Ti", "6g", 0.3296, 0, 0.25], ["V", "2b", 0, 0, 0], ["Ga", "6g", 0.6647, 0, 0.25]], "relaxed_in": "r²SCAN", "before_relaxation": {"source": "a calculated one from the Alexandria database", "space_group": "P6_3/mcm", "cell": {"a": 7.8, "c": 5.374}, "sites": [["Ti", "4d", "1/3", "2/3", 0], ["Ti", "6g", 0.3234, 0, 0.25], ["V", "2b", 0, 0, 0], ["Ga", "6g", 0.6619, 0, 0.25]]}}, "values": {"formation_energy_eV_per_atom": -0.431, "energy_above_hull_meV_per_atom": 20, "cohesive_energy_eV_per_atom": 4.5, "band_gap_eV": 0.0, "states_at_fermi_level_per_eV_per_atom": 0.66, "unenhanced_sommerfeld_coefficient_mJ_per_K2_per_mol_of_atoms": 1.55, "density_g_per_cm3": 5.83, "volume_Å3_per_atom": 15.8, "magnetic_order": "ferrimagnetic", "kind_of_order_is_decided_in_this_method": true, "net_moment_μB_per_formula_unit": 1.51, "dimensions_of_bonding": 3, "is_polar": false, "nearest_neighbours_Å": {"Ti–Ga": 2.59, "Ti–Ti": 2.7, "V–V": 2.7}, "neighbours": {"Ti1": "8 Ti (2 at 2.70 and 6 at 2.94 Å) and 6 Ga at 2.92 Å", "Ti2": "5 Ga (2 at 2.59, 1 at 2.61 and 2 at 2.70 Å), 2 V at 2.90 Å and 4 Ti at 2.94 Å", "V": "2 V at 2.70 Å, 6 Ti at 2.90 Å and 6 Ga at 2.94 Å", "Ga": "9 Ti at 2.59 to 2.92 Å and 2 V at 2.94 Å"}, "shortest_distances_of_other_pairs_Å": {"Ga–Ga": 3.73}, "lowest_mixture_of_other_formulas": [{"formula": "Ti5Ga3", "space_group": "I4/mcm", "share_of_atoms": 0.889, "formation_energy_eV_per_atom": -0.507, "structure_is_from": "the Materials Project"}, {"formula": "V", "share_of_atoms": 0.111}], "energy_above_that_mixture_meV_per_atom": 20}, "notes_on_the_results": {"notes": ["The relaxed crystal is itself among the listed phases, one from Alexandria.", "In its magnetic order, a distortion shifts atoms by up to 0.03 Å, which is averaged out in the structure that is given."]}, "run_times": {"relaxation_and_ground_state": ["The learned potential PET-OMat, first guess at the structure, which DFT may not use (18 atoms): 7 s on 4 vCPUs (Intel Xeon).", "r²SCAN single point, 8 runs (18 atoms): from 10 s (175 k-points, light settings) to 95 s (175 k-points, spin-polarised, light settings) on 4 vCPUs (AMD EPYC), summing to 5.0 min.", "r²SCAN single point, 28 runs (spin-polarised): from 9 s (18 atoms, 200 k-points, light settings) to 1.7 min (36 atoms, 144 k-points, light settings) on 16 vCPUs (AMD EPYC), summing to 14 min.", "r²SCAN relaxation, 5 runs (18 atoms, 175 k-points, spin-polarised): from 25 s (5 steps) to 48 s (6 steps) on 16 vCPUs (AMD EPYC), summing to 3.0 min.", "r²SCAN single point, 8 runs (spin-polarised, light settings): from 50 s (18 atoms, 175 k-points) to 21 min (36 atoms, 144 k-points) on 16 vCPUs (AMD EPYC), summing to 34 min.", "r²SCAN single point (18 atoms, 45 k-points, spin-polarised): 8.8 min on 4 vCPUs (AMD EPYC).", "r²SCAN single point with band energies (18 atoms, 324 k-points, bands at 95 k-points, spin-polarised): 44 s on 16 vCPUs (AMD EPYC).", "Together these used 15 vCPU-hours."]}}